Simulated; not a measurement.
{"formula": "Fr2KI3", "space_group": "P-3m1", "property": "barrier to an ion's migration", "of": {"ion": "I", "charge": -1, "mechanism": "vacancy", "path": "the easiest"}, "method": {"name": "a search for hops in the learned potential PET-MAD, which gave no path to be calculated in r²SCAN+rVV10", "program": "UPET 0.3.1 and ASE 3.30", "known_error": "For halide vacancies in seven simple salts in our tests, plain r²SCAN missed measured barriers by about 0.15 eV on average, and made the fluorides' too low."}, "notes": ["Within one search, any second potential only recalculates the energies, with no atom moved, and its figures aren't given here.", "The values leave out spin–orbit coupling.", "The remaining notes are on the crystal's structure and ground state.", "Nearly all the compounds of Fr from which the hull is built are copies of like elements' compounds, so a missing competing phase is likelier than usual.", "The gap of a halide in r²SCAN+rVV10 is typically 25 to 35% too narrow, by our tests.", "With spin–orbit coupling a gap in r²SCAN+rVV10 is usually too narrow, so it needn't be nearer the real one than the gap without."], "caution": "Some of these results are doubtful; see the notes after them.", "structure": {"cell": {"a": 5.276, "c": 13.342}, "sites": [["Fr", "2d", "1/3", "2/3", 0.3196], ["K", "1a", 0, 0, 0], ["I", "1b", 0, 0, 0.5], ["I", "2d", "1/3", "2/3", 0.8612]], "relaxed_in": "r²SCAN+rVV10", "starting_structure": "a guess, made by putting other elements into another crystal's structure, with its cell estimated from like compounds, by learned potentials and a fit to DFT's volumes"}, "values": {"barrier_eV": null}, "ground_state": {"method": "r²SCAN+rVV10", "program": "dft", "energy_above_hull_meV_per_atom": 47, "magnetic_order": "none"}, "notes_on_the_results": {"notes": ["No barrier is given, since in the learned potential PET-MAD the atoms round the vacancy rearrange too far for it to be followed from site to site, which can be a sign that the crystal itself is unstable. That rests on structures that the potential relaxed and DFT didn't."]}, "run_times": {"this_property": ["The learned potential PET-MAD, relaxations and nudged elastic bands for a vacancy's hops, unfinished (53 atoms): 31 s on 16 vCPUs (AMD EPYC)."]}}